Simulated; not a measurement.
{"formula": "W", "space_group": "Im-3m", "property": "relaxed structure and ground state", "method": {"name": "BEEF-vdW", "program": "VASP 6.6.1", "in_general": "The crystal is relaxed with density functional theory in VASP, a plane-wave PAW code, using BEEF-vdW, a nonlocal van der Waals functional that was trained on molecules, solids and surfaces, with spin. DFT starts from a learned potential's guess (PET-MAD or PET-OMat) where that lies near the starting structure, and from the starting structure too where the guess goes far. A few collinear magnetic orders are tried wherever a moment survives, and the relaxation keeps the starting symmetry unless such an order lowers it. All this is at 0 K, for perfectly ordered crystals, without zero-point energy, spin–orbit coupling or a Hubbard U. VASP gives the energies, forces and stresses, and our own optimiser moves the atoms and the cell, with the stress corrected for the finite cutoff."}, "structure": {"cell": {"a": 3.185}, "sites": [["W", "2a", 0, 0, 0]], "relaxed_in": "BEEF-vdW", "starting_structure": "a measured one from the Crystallography Open Database", "before_relaxation": {"space_group": "Im-3m", "cell": {"a": 3.165}, "sites": [["W", "2a", 0, 0, 0]]}}, "values": {"volume_Å3_per_atom": 16.15, "density_g_per_cm3": 18.9, "formation_energy_eV_per_atom": 0.0, "band_gap_eV": 0.0, "magnetic_order": "none"}, "measured": ["Measured at 298 K: a = 3.165 Å (Dubrovinsky and Saxena, Physics and Chemistry of Minerals, 1997; COD 9006486). The relaxed volume is 1.9% larger."], "notes_on_the_results": {"notes": ["Relaxed W: space group Im-3m, 1 atom in the primitive cell, 16.15 Å³ per atom, 18.90 g/cm³", "Neighbours: W has 14 W (8 at 2.76 and 6 at 3.18 Å).", "Formation energy: 0.000 eV per atom, from bcc W (space group Im-3m).", "Magnetism: no moments. No lower state came from starting with parallel spins.", "Band gap (BEEF-vdW): none, so it is a metal. The density of states at the Fermi level, averaged over about 0.1 eV, is 0.42 per eV per atom."]}, "run_times": {"this_calculation": ["VASP, BEEF-vdW single point, 3 runs (1 atom, light settings): from 11 s (14×14×14 k-mesh) to 19 s (14×14×14 k-mesh, spin-polarised) on 16 vCPUs (AMD EPYC), summing to 44 s.", "The learned potential PET-OMat, finite-difference Hessian to precondition DFT's relaxation, 2 runs (1 atom): 10 to 12 s each on 4 vCPUs (AMD EPYC).", "VASP, BEEF-vdW relaxation, 2 runs (1 atom, 3 steps): 22 s (14×14×14 k-mesh) and 46 s (19×19×19 k-mesh) on 16 vCPUs (AMD EPYC).", "VASP, BEEF-vdW single point with band energies (1 atom, 14×14×14 k-mesh, bands at 232 k-points): 23 s on 16 vCPUs (AMD EPYC).", "Together these used 37 vCPU-minutes."]}}